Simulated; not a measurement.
{"material": "amorphous SiO₂/largely crystalline HfO₂ with an oxide layer of 75% La and 25% Li", "family": "dipole layers between amorphous silica and largely crystalline hafnia", "design": {"dopant": "La", "codopant": "Li", "share": 25}, "added_cations_1e14_per_cm2": {"La": 5.44, "Li": 1.81}, "method": "Learned potentials made this structure. NEP89 quenched the two films, and PET-MAD relaxed them, and then, with every mass set to 25 u, melted the middle of the stack at 5000 K, held it at 3200 K for 4.5 ps, cooled it to 1400 K in 9 ps and then to 100 K, and relaxed it. r²SCAN at 500 eV (PAW, Γ point, dipole correction) then relaxed it for up to 12 steps, towards 0.12 eV/Å. Atoms tagged 0 stayed where the potentials put them, and those tagged 2 moved as one body. The undoped stacks' and crystalline oxides' values were calculated beforehand in the DFT code, with the same PAW files. A threshold shift is the vacuum step of a blank, which is the same stack with a layer of HfO₂, less this stack's.", "check_against_measurements": "This method missed its check: for six elements, differences between mean shifts were 0.32 V off, where 0.25 was allowed and predicting no change gives 0.44. That supports a large change's direction, and not its size. The other quantities are unchecked. No measured shift was compared for Li.", "limits": "There is no silicon channel, gate metal or fixed charge, and the layer was put at the interface by hand. The potentials have no explicit long-range electrostatics. PET-MAD's energies favour large dipoles more than r²SCAN's do, so it probably exaggerates differences between layers. The slab's free faces can set its gap. The melt's height is fixed by an assumed volume for each oxide, which the added thickness mostly repeats.", "note": "This is one small glass. Its step scatters from glass to glass by 0.6 to 1.2 V, depending on the layer, so only the mean of many is a prediction. A state's shares are as the DFT code divides it among the atoms, and another division would give other shares.", "zero_of_the_shifts": "The blank only adds HfO₂ to HfO₂, which should shift nothing, yet its vacuum step lies 0.26 ± 0.05 V from that of the stack with no layer, for an unknown cause. So the zero of these shifts is unsure by about that much, and those from the blank were mostly more negative than the measured ones.", "threshold_shift_of_all_cells_V": {"mean": -0.738, "standard_error": 0.068, "cells": 127, "mean_from_the_stack_with_no_layer": -0.471}, "r2SCAN": {"vacuum_step_hafnia_less_silica_eV": -0.806, "slab_gap_eV": 4.51, "highest_filled_state_shares": {"O": 0.95, "Si": 0.0, "Hf": 0.04, "La": 0.0, "Li": 0.0}, "lowest_empty_state_shares": {"O": 0.52, "Si": 0.02, "Hf": 0.11, "La": 0.33, "Li": 0.02}, "threshold_shift_V": -0.162, "largest_force_left_eV_per_angstrom": 0.291, "dopants": {"La": {"effective_coordination_number": 5.13, "oxygen_bond_angstrom": 2.404, "share_of_its_oxygens_on_Si": 0.48, "share_of_its_oxygens_on_Hf": 0.52}, "Li": {"effective_coordination_number": 2.51, "oxygen_bond_angstrom": 1.942, "share_of_its_oxygens_on_Si": 0.4, "share_of_its_oxygens_on_Hf": 0.6}}, "Si_O_Si_bridges": 42, "oxygens_on_one_Si": 12, "O_O_bonds": 0}, "structure_from_the_learned_potentials": {"cell_angstrom": [10.5, 10.5, 29.0], "elements": "O O O Si O O Si O O Si Si Si O O Si Si O Si O Si O Si Si Si O O Si O Si O O O Si Si O O Si O O Si O O Si O O O O O O O O O O Si O Si Si O O Si O O O O O O O O Si O O O O Hf Hf O O O O O O O O Hf Hf O O Hf O O O Hf O O O O Hf Hf O O O O Hf O Hf O O O Hf O Hf Hf O O O O O Hf Hf Hf O O O Hf Hf O O Hf O Hf O O O Hf O Hf O O O O Hf O Hf O O La La O O O O O O La Li O Li La O O La La", "tags": "011011110011110001000010000011011101011110111101000011001110011110001010212112212221211212111111112222111222212212111221122122111222221121122211111111111111111111", "positions_angstrom": [[9.99, 1.163, 5.343], [7.262, 0.402, 11.196], [1.609, 10.273, 13.627], [6.334, 0.602, 7.133], [0.051, 8.518, 9.242], [9.768, 4.029, 12.136], [8.223, 4.496, 11.859], [0.085, 8.143, 13.68], [8.33, 4.993, 7.836], [7.31, 4.896, 9.1], [0.09, 1.489, 9.195], [4.221, 8.536, 9.752], [9.642, 10.256, 12.346], [0.45, 2.616, 10.285], [10.016, 8.405, 7.724], [2.273, 7.023, 6.953], [2.165, 5.665, 6.055], [7.498, 7.239, 11.108], [5.89, 4.426, 8.419], [10.462, 2.546, 6.132], [2.137, 4.033, 8.125], [7.879, 7.685, 5.91], [6.131, 0.456, 10.02], [8.198, 4.75, 6.219], [9.816, 9.944, 7.223], [5.176, 10.099, 6.581], [4.969, 8.501, 6.803], [7.59, 0.715, 6.115], [9.15, 4.14, 16.849], [7.059, 6.397, 9.755], [8.616, 7.689, 7.348], [3.603, 9.697, 15.256], [0.673, 3.847, 11.306], [0.478, 9.391, 12.774], [2.608, 6.528, 8.478], [1.109, 5.121, 10.35], [9.007, 10.452, 5.898], [1.805, 3.551, 12.446], [6.125, 2.389, 16.334], [8.693, 10.183, 11.01], [1.261, 9.148, 11.378], [3.49, 7.952, 6.359], [4.666, 7.538, 12.388], [6.282, 7.652, 12.112], [9.374, 0.577, 9.815], [1.504, 5.987, 16.142], [8.546, 9.016, 5.146], [7.026, 3.994, 12.815], [6.987, 0.029, 8.498], [0.841, 7.789, 7.003], [8.214, 6.169, 5.376], [1.482, 3.083, 5.772], [4.109, 7.341, 10.85], [3.281, 10.1, 13.696], [6.249, 7.796, 6.065], [5.566, 3.624, 7.021], [2.425, 5.102, 9.356], [8.37, 6.135, 11.928], [1.306, 0.422, 9.231], [2.477, 4.132, 6.54], [10.492, 2.224, 7.715], [7.874, 4.0, 10.307], [5.069, 9.772, 10.348], [2.752, 8.965, 9.28], [4.341, 6.505, 13.574], [5.664, 2.043, 7.333], [4.088, 3.887, 6.392], [4.992, 8.235, 8.392], [1.313, 9.398, 9.79], [6.736, 4.058, 5.972], [3.614, 4.421, 10.223], [9.41, 3.754, 5.789], [3.628, 0.486, 21.84], [9.201, 0.548, 19.717], [2.216, 5.743, 22.325], [1.735, 2.134, 16.263], [2.464, 9.261, 20.136], [8.837, 2.245, 23.804], [8.838, 9.24, 23.806], [2.537, 5.797, 20.17], [1.101, 0.494, 22.04], [6.352, 3.995, 22.04], [0.779, 9.244, 23.851], [6.397, 6.068, 18.149], [10.132, 0.493, 23.432], [4.027, 3.557, 14.565], [5.035, 5.948, 19.771], [2.217, 9.243, 22.325], [5.267, 0.436, 18.069], [8.838, 5.745, 23.807], [2.575, 7.495, 18.17], [9.139, 3.962, 19.774], [7.762, 2.285, 20.195], [7.796, 0.417, 18.284], [10.34, 5.653, 19.937], [7.75, 7.735, 18.184], [3.873, 7.616, 19.743], [6.535, 2.165, 18.345], [8.88, 7.488, 21.847], [3.587, 9.241, 23.798], [8.88, 0.489, 21.849], [0.778, 2.244, 23.853], [1.166, 9.264, 18.392], [2.624, 0.486, 18.133], [1.349, 5.764, 18.48], [6.353, 0.496, 22.039], [3.627, 3.99, 21.842], [1.099, 3.993, 22.037], [4.88, 7.493, 23.426], [5.04, 9.32, 20.113], [7.468, 9.244, 22.332], [2.215, 2.244, 22.324], [7.75, 9.227, 20.267], [6.026, 2.244, 23.853], [7.776, 5.692, 19.969], [9.623, 3.807, 15.374], [8.347, 3.177, 17.908], [4.88, 0.492, 23.425], [10.132, 3.993, 23.431], [1.366, 2.186, 18.379], [2.645, 4.026, 18.259], [1.102, 7.493, 22.039], [6.353, 7.495, 22.041], [4.083, 4.088, 19.709], [4.88, 3.993, 23.426], [6.027, 5.743, 23.854], [8.184, 5.459, 16.831], [6.498, 9.343, 18.692], [2.492, 2.166, 20.136], [7.467, 2.244, 22.331], [3.585, 2.242, 23.795], [3.587, 5.745, 23.796], [0.78, 5.742, 23.851], [10.132, 7.492, 23.431], [10.354, 2.357, 19.855], [9.119, 7.424, 19.71], [3.629, 7.489, 21.84], [5.186, 7.854, 18.044], [10.21, 9.22, 19.851], [8.877, 3.992, 21.849], [7.467, 5.744, 22.333], [6.027, 9.246, 23.853], [3.877, 0.523, 19.739], [0.019, 4.186, 17.842], [5.328, 1.838, 10.209], [1.506, 3.913, 14.866], [6.226, 4.327, 15.017], [0.105, 0.553, 18.173], [5.442, 5.987, 16.347], [3.885, 1.074, 13.473], [8.331, 8.593, 10.743], [5.016, 2.234, 19.828], [5.749, 4.096, 18.378], [10.112, 7.412, 15.752], [1.136, 0.227, 15.621], [3.945, 8.959, 12.795], [4.535, 3.128, 9.256], [4.189, 3.084, 12.191], [0.934, 9.057, 16.39], [0.01, 7.374, 18.155], [3.635, 7.331, 15.894], [4.079, 1.447, 15.993]]}, "structure_after_r2SCAN": {"cell_angstrom": [10.5, 10.5, 29.0], "elements": "O O O Si O O Si O O Si Si Si O O Si Si O Si O Si O Si Si Si O O Si O Si O O O Si Si O O Si O O Si O O Si O O O O O O O O O O Si O Si Si O O Si O O O O O O O O Si O O O O Hf Hf O O O O O O O O Hf Hf O O Hf O O O Hf O O O O Hf Hf O O O O Hf O Hf O O O Hf O Hf Hf O O O O O Hf Hf Hf O O O Hf Hf O O Hf O Hf O O O Hf O Hf O O O O Hf O Hf O O La La O O O O O O La Li O Li La O O La La", "tags": "011011110011110001000010000011011101011110111101000011001110011110001010212112212221211212111111112222111222212212111221122122111222221121122211111111111111111111", "positions_angstrom": [[9.99, 1.163, 5.343], [7.296, 0.42, 11.172], [1.82, 10.57, 13.303], [6.334, 0.602, 7.133], [0.071, 8.558, 9.229], [9.82, 4.065, 12.088], [8.305, 4.559, 11.795], [0.433, 8.325, 13.568], [8.33, 4.993, 7.836], [7.31, 4.896, 9.1], [0.119, 1.542, 9.197], [4.199, 8.629, 9.705], [9.774, 10.299, 12.224], [0.541, 2.636, 10.295], [10.016, 8.405, 7.724], [2.273, 7.023, 6.953], [2.165, 5.665, 6.055], [7.534, 7.282, 11.043], [5.89, 4.426, 8.419], [10.462, 2.546, 6.132], [2.137, 4.033, 8.125], [7.879, 7.685, 5.91], [6.161, 0.497, 9.995], [8.198, 4.75, 6.219], [9.816, 9.944, 7.223], [5.176, 10.099, 6.581], [4.969, 8.501, 6.803], [7.59, 0.715, 6.115], [9.601, 5.001, 16.585], [7.047, 6.404, 9.738], [8.616, 7.689, 7.348], [3.732, 10.311, 15.164], [0.742, 3.896, 11.298], [0.707, 9.566, 12.624], [2.608, 6.528, 8.478], [1.106, 5.169, 10.304], [9.007, 10.452, 5.898], [1.918, 3.741, 12.395], [6.355, 3.171, 16.074], [8.741, 10.222, 10.955], [1.448, 9.197, 11.243], [3.49, 7.952, 6.359], [4.701, 7.703, 12.359], [6.314, 7.709, 12.045], [9.382, 0.64, 9.761], [1.9, 6.838, 16.031], [8.546, 9.016, 5.146], [7.049, 4.107, 12.695], [6.987, 0.029, 8.498], [0.841, 7.789, 7.003], [8.214, 6.169, 5.376], [1.482, 3.083, 5.772], [4.027, 7.521, 10.879], [3.436, 10.471, 13.565], [6.249, 7.796, 6.065], [5.566, 3.624, 7.021], [2.422, 5.124, 9.332], [8.434, 6.201, 11.864], [1.336, 0.483, 9.16], [2.477, 4.132, 6.54], [10.492, 2.224, 7.715], [7.941, 4.016, 10.272], [5.047, 9.853, 10.323], [2.782, 9.032, 9.078], [4.371, 6.627, 13.5], [5.664, 2.043, 7.333], [4.088, 3.887, 6.392], [4.992, 8.235, 8.392], [1.366, 9.448, 9.672], [6.736, 4.058, 5.972], [3.645, 4.442, 10.118], [9.41, 3.754, 5.789], [4.089, 1.452, 21.542], [9.597, 1.539, 19.414], [2.676, 6.709, 22.027], [2.032, 3.069, 16.054], [2.906, 10.216, 19.854], [9.297, 3.21, 23.507], [9.299, 10.206, 23.508], [2.993, 6.766, 19.88], [1.561, 1.459, 21.742], [6.812, 4.96, 21.742], [1.239, 10.21, 23.554], [6.864, 6.994, 17.859], [10.593, 1.458, 23.134], [4.268, 3.973, 14.315], [5.478, 6.886, 19.459], [2.677, 10.209, 22.028], [5.638, 1.296, 17.797], [9.298, 6.71, 23.509], [2.98, 8.483, 17.879], [9.531, 4.908, 19.475], [8.18, 3.234, 19.897], [8.187, 1.342, 17.979], [10.754, 6.57, 19.669], [8.23, 8.689, 17.858], [4.303, 8.56, 19.448], [6.904, 3.058, 18.011], [9.34, 8.453, 21.55], [4.047, 10.207, 23.5], [9.341, 1.454, 21.551], [1.239, 3.21, 23.555], [1.544, 10.234, 18.081], [2.994, 1.425, 17.873], [1.773, 6.691, 18.218], [6.813, 1.461, 21.742], [4.088, 4.956, 21.544], [1.56, 4.959, 21.739], [5.341, 8.459, 23.129], [5.483, 10.242, 19.847], [7.929, 10.21, 22.035], [2.675, 3.21, 22.027], [8.19, 10.167, 19.969], [6.487, 3.209, 23.556], [8.198, 6.666, 19.694], [10.059, 4.683, 15.11], [8.761, 4.013, 17.573], [5.34, 1.458, 23.128], [10.593, 4.958, 23.133], [1.772, 3.193, 18.159], [3.111, 4.973, 17.983], [1.562, 8.458, 21.741], [6.814, 8.46, 21.744], [4.547, 5.027, 19.419], [5.341, 4.959, 23.128], [6.487, 6.709, 23.556], [8.732, 6.379, 16.689], [6.916, 10.26, 18.412], [2.941, 3.128, 19.865], [7.927, 3.21, 22.034], [4.046, 3.207, 23.498], [4.048, 6.71, 23.499], [1.24, 6.708, 23.554], [10.593, 8.458, 23.133], [10.769, 3.326, 19.632], [9.552, 8.381, 19.444], [4.09, 8.455, 21.543], [5.63, 8.758, 17.753], [10.63, 10.221, 19.54], [9.338, 4.957, 21.551], [7.928, 6.71, 22.036], [6.487, 10.211, 23.555], [4.287, 1.438, 19.455], [0.44, 5.056, 17.62], [5.371, 1.89, 10.105], [1.916, 4.808, 14.575], [6.326, 5.021, 14.756], [0.481, 1.595, 17.876], [5.986, 6.888, 16.03], [4.137, 1.348, 13.172], [8.354, 8.638, 10.674], [5.439, 3.159, 19.505], [6.218, 5.03, 18.069], [10.282, 8.266, 15.712], [0.796, 1.508, 15.868], [4.133, 9.121, 12.976], [4.102, 2.817, 9.126], [4.487, 3.32, 12.02], [0.938, 10.127, 16.177], [0.475, 8.312, 17.972], [4.008, 8.048, 15.716], [4.278, 2.07, 15.754]]}, "run_times": ["melt and quench of 2 cells with the learned potential PET-MAD, 64 runs (162 atoms): 2,010 to 5,324 s each on 4 vCPUs (AMD EPYC, Intel Xeon).", "r²SCAN relaxation, 127 runs (162 atoms): 122 to 1,111 s each on 16 vCPUs (AMD EPYC, Intel Xeon).", "HSE06 single point, 4 runs (162 atoms): 418 to 564 s each on 16 vCPUs (AMD EPYC)."]}